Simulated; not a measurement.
{"formula": "La10Sn3Ge3", "space_group": "P-62m", "property": "plasma frequency and Fermi velocity", "method": {"name": "r²SCAN", "program": "The DFT code and BoltzTraP2 26.3.1", "known_error": "In our tests on 28 metals, its plasma frequencies missed the measured ones by 13% in the median and were mostly too high, most of all in the magnets Fe and FeSn, at 1.7 and 2.6 times the measured."}, "notes": ["BoltzTraP2 interpolated the bands from 240 irreducible k-points. The sums over the Fermi surface are at 300 K, without spin–orbit coupling. The plasma frequency is Drude's, unscreened. All electrons are taken to have one mean free path λ, which isn't calculated. Correlations that make electrons heavier are left out.", "These are the figures of the magnetic order that is given, and can change much with that order.", "The remaining notes are on the crystal's structure and ground state.", "r²SCAN can give a metal moments that are too large, or that the real one lacks, and can choose the wrong order."], "caution": "The crystal's structure or ground state is in some doubt; see the notes after the results.", "structure": {"cell": {"a": 9.38, "c": 6.824}, "sites": [["La", "3f", 0.2641, 0, 0], ["La", "3g", 0.7413, 0, 0.5], ["La", "4h", "1/3", "2/3", 0.2739], ["Sn", "3f", 0.6145, 0, 0], ["Ge", "3g", 0.3785, 0, 0.5]], "relaxed_in": "r²SCAN", "starting_structure": "a calculated one from the Alexandria database"}, "values": {"plasma_frequency_eV": 1.55, "rms_fermi_velocity_1e5_m_per_s": 2.1, "resistivity_times_mean_free_path_1e-16_ohm_m2": 48.0, "lowest_plasma_frequency_eV": 1.54, "highest_plasma_frequency_eV": 1.57, "resistivity_times_mean_free_path_along_best_axis_1e-16_ohm_m2": 44.1, "resistivity_times_mean_free_path_along_worst_axis_1e-16_ohm_m2": 50.2, "spin_polarisation_of_current_percent": 15}, "ground_state": {"method": "r²SCAN", "program": "dft", "energy_above_hull_meV_per_atom": 54, "magnetic_order": "ferromagnetic", "kind_of_order_is_decided_in_this_method": false}, "notes_on_the_results": {"notes": ["The plasma frequency is 1.54 eV in the ab plane and 1.57 along c, with a root mean square of 1.55.", "The resistivity times λ is 50.2 × 10⁻¹⁶ Ω m² in the ab plane and 44.1 along c, with a harmonic mean of 48.0.", "The mean plasma frequency is 1.17 eV for the majority spin and 1.01 eV for the minority spin, which add in squares. In these sums the two spins have 0.39 and 0.29 states per eV and atom, with root-mean-square velocities of 2.09 and 2.10 × 10⁵ m/s. With one relaxation time, the current's spin polarisation is 15%, in favour of the majority spin.", "The remaining notes are on the crystal's structure and ground state.", "The magnetic order is undecided, since the lowest states are too close to rank with confidence."]}, "run_times": {"this_property": ["r²SCAN single point with band energies, 7 runs (16 atoms, 288 k-points, spin-polarised): from 62 s (bands at 48 k-points) to 6.9 min (bands at 320 k-points) on 16 vCPUs, summing to 26 min.", "BoltzTraP2, band interpolation and Boltzmann transport, 4 runs (16 atoms): from 3 s (18 bands, 112 irreducible k-points) to 6 s (18 bands, 240 irreducible k-points) on 4 vCPUs, summing to 18 s.", "Together these used 6.9 vCPU-hours."]}}